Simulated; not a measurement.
{"formula": "Ba2MgSb2", "space_group": "Cmc2_1", "property": "second-order optical susceptibility", "method": {"name": "r²SCAN perturbation theory to third order, for the electrons at low frequency with the ions held, on the structure from r²SCAN+rVV10", "program": "The DFT code, with our own scripts for the figures over directions", "known_error": "In our tests on CdTe, ZnGeP₂, GaAs and ZnO, whose gaps in r²SCAN are under 1.5 eV, the largest entries were 1.2, 1.2, 1.35 and 3.2 times those measured with infrared light (ZnO's by Zu et al., arXiv:2304.14532), and a smaller entry was far rougher."}, "notes": ["The response has local fields but no excitons, and keeps r²SCAN's own gap, which is about 1.0 eV on its k-mesh, though a mesh can miss the band edges.", "d is half of χ⁽²⁾, in Voigt's notation with x, y and z along a, b and c. Symmetry, and Kleinman's at low frequency, gives the entries that aren't listed, and all change sign in the inverted crystal.", "A powder's d is Kurtz and Perry's root mean square over orientations, which ignores phase matching. The largest d is a size, without its sign.", "The values leave out spin–orbit coupling.", "The remaining notes are on the crystal's structure and ground state.", "Without spin–orbit coupling, a narrow gap in r²SCAN+rVV10 of a compound of Sb, Te, Hg or Tl can be too wide as well as too narrow.", "With spin–orbit coupling a gap in r²SCAN+rVV10 is usually too narrow, so it needn't be nearer the real one than the gap without."], "structure": {"cell": {"a": 4.901, "b": 18.34, "c": 8.477}, "sites": [["Ba", "4a", 0, 0.0351, 0], ["Ba", "4a", 0, 0.2049, 0.3244], ["Mg", "4a", 0, 0.408, 0.1448], ["Sb", "4a", 0, 0.1673, 0.7211], ["Sb", "4a", 0, 0.4393, 0.7956]], "relaxed_in": "r²SCAN+rVV10", "starting_structure": "a calculated one from the Open Quantum Materials Database"}, "values": {"powder_d_pm_per_V": 6.02, "largest_d_with_pump_and_harmonic_polarised_alike_pm_per_V": 9.38, "light_polarised_for_that_d": "at θ = 58° from z and φ = 90° from x", "d_pm_per_V": {"d32": -8.76, "d33": 4.32, "d31": 4.3}, "refractive_indices_for_light_polarised": {"along a": 2.993, "along b": 2.879, "along c": 2.955}, "miller_ratio_pm_per_V": 0.013}, "ground_state": {"method": "r²SCAN+rVV10", "program": "dft", "energy_above_hull_meV_per_atom": 5, "magnetic_order": "none"}, "notes_on_the_results": {"notes": ["Miller's ratio is the powder's d over the cube of the mean linear susceptibility. The run bounds its own numerical error at 0.05 pm/V in an entry of d.", "The remaining notes are on the crystal's structure and ground state.", "The crystal lies 5 meV per atom above another structure of this formula, one built by analogy with a form of Ba₂ZnSb₂, in space group Ibam."]}, "run_times": {"this_property": ["r²SCAN DFPT Raman tensors and χ⁽²⁾ with their ground state (10 atoms, 75 k-points, 405-point k-mesh for the density and further k-points of its own for the field's response): 16 min on 16 vCPUs (Intel Xeon)."]}}